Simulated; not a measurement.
{"material": "amorphous SiO₂/largely crystalline HfO₂ with an oxide layer of 75% Lu and 25% P", "family": "dipole layers between amorphous silica and largely crystalline hafnia", "design": {"dopant": "Lu", "codopant": "P", "share": 25}, "added_cations_1e14_per_cm2": {"Lu": 5.44, "P": 1.81}, "method": "Learned potentials made this structure. NEP89 quenched the two films, and PET-MAD relaxed them, and then, with every mass set to 25 u, melted the middle of the stack at 5000 K, held it at 3200 K for 4.5 ps, cooled it to 1400 K in 9 ps and then to 100 K, and relaxed it. r²SCAN at 500 eV (PAW, Γ point, dipole correction) then relaxed it for up to 12 steps, towards 0.12 eV/Å. Atoms tagged 0 stayed where the potentials put them, and those tagged 2 moved as one body. The undoped stacks' and crystalline oxides' values were calculated beforehand in the DFT code, with the same PAW files. A threshold shift is the vacuum step of a blank, which is the same stack with a layer of HfO₂, less this stack's. In trials with P alone, no chain of bonds joined the silica to the hafnia in 3 of 16 cells. The shift of such a cell is that of two separate faces with the oxide between them, and not of a bonded gate stack.", "check_against_measurements": "This method missed its check: for six elements, differences between mean shifts were 0.32 V off, where 0.25 was allowed and predicting no change gives 0.44. That supports a large change's direction, and not its size. The other quantities are unchecked. No measured shift was compared for Lu. No measured shift was compared for P.", "limits": "There is no silicon channel, gate metal or fixed charge, and the layer was put at the interface by hand. The potentials have no explicit long-range electrostatics. PET-MAD's energies favour large dipoles more than r²SCAN's do, so it probably exaggerates differences between layers. The slab's free faces can set its gap. The melt's height is fixed by an assumed volume for each oxide, which the added thickness mostly repeats.", "note": "This is one small glass. Its step scatters from glass to glass by 0.6 to 1.2 V, depending on the layer, so only the mean of many is a prediction. A state's shares are as the DFT code divides it among the atoms, and another division would give other shares.", "zero_of_the_shifts": "The blank only adds HfO₂ to HfO₂, which should shift nothing, yet its vacuum step lies 0.26 ± 0.05 V from that of the stack with no layer, for an unknown cause. So the zero of these shifts is unsure by about that much, and those from the blank were mostly more negative than the measured ones.", "threshold_shift_of_all_cells_V": {"mean": -0.301, "standard_error": 0.088, "cells": 125, "mean_from_the_stack_with_no_layer": -0.046}, "r2SCAN": {"vacuum_step_hafnia_less_silica_eV": -2.401, "slab_gap_eV": 3.751, "highest_filled_state_shares": {"O": 0.91, "Si": 0.04, "Hf": 0.0, "Lu": 0.05, "P": 0.0}, "lowest_empty_state_shares": {"O": 0.39, "Si": 0.01, "Hf": 0.59, "Lu": 0.0, "P": 0.01}, "threshold_shift_V": 0.721, "largest_force_left_eV_per_angstrom": 0.105, "dopants": {"Lu": {"effective_coordination_number": 5.11, "oxygen_bond_angstrom": 2.204, "share_of_its_oxygens_on_Si": 0.52, "share_of_its_oxygens_on_Hf": 0.4}, "P": {"effective_coordination_number": 3.88, "oxygen_bond_angstrom": 1.528, "share_of_its_oxygens_on_Si": 0.25, "share_of_its_oxygens_on_Hf": 0.25}}, "Si_O_Si_bridges": 39, "oxygens_on_one_Si": 18, "O_O_bonds": 0}, "structure_from_the_learned_potentials": {"cell_angstrom": [10.5, 10.5, 30.0], "elements": "O O Si O O Si O Si Si O O O Si O O O O O O O O O O Si O O O O O Si Si O Si Si O O O O Si O O O O Si Si O Si Si Si O O Si Si O Si O O O Si O O O Si O Si O O Si O O O Si O O Hf O O O Hf O Hf O O O O O O Hf O O Hf O O O O O Hf O Hf O Hf O Hf O Hf Hf O Hf Hf Hf O Hf O O Hf O O Hf O Hf O Hf O O O O O O O O Hf Hf O Hf O O O O Hf O Hf O O O Lu O O Lu O O O O O P O O O Lu P O O Lu O Lu Lu O", "tags": "1011100100000111101111000110011001011110001000101000001011010010000110101212212112111221121111211222112222122221212121221122122111121112222112121111111111111111111111", "positions_angstrom": [[7.763, 9.26, 11.462], [4.267, 9.809, 9.102], [1.797, 0.77, 11.572], [1.255, 3.69, 16.751], [0.234, 1.06, 11.788], [1.011, 0.326, 7.055], [6.202, 9.382, 7.182], [9.066, 6.694, 14.092], [4.406, 6.244, 7.523], [1.91, 1.123, 5.953], [3.037, 5.492, 7.914], [6.726, 3.792, 5.494], [10.164, 8.204, 6.942], [1.197, 6.612, 10.244], [7.872, 5.905, 13.378], [4.919, 8.381, 12.414], [2.115, 9.72, 10.975], [7.624, 4.59, 7.912], [10.453, 6.025, 13.565], [8.796, 6.643, 15.698], [2.401, 1.22, 13.037], [2.675, 1.372, 10.292], [8.337, 10.475, 8.172], [10.288, 6.881, 9.484], [7.386, 8.302, 9.221], [2.144, 4.229, 9.75], [8.708, 0.465, 13.317], [5.408, 3.419, 7.776], [9.9, 5.67, 8.478], [5.995, 2.868, 11.66], [6.546, 5.031, 13.712], [10.489, 1.35, 7.76], [3.357, 1.663, 6.48], [2.294, 5.53, 10.763], [8.288, 2.269, 6.84], [9.171, 2.284, 15.718], [3.747, 6.253, 11.027], [2.031, 5.513, 14.733], [7.693, 7.823, 10.706], [9.252, 4.658, 5.99], [2.946, 2.609, 7.761], [0.332, 9.541, 6.329], [6.736, 3.637, 12.913], [2.288, 4.052, 8.089], [7.985, 3.82, 6.522], [8.599, 2.178, 9.476], [8.906, 9.669, 14.311], [4.647, 9.438, 7.561], [2.808, 10.365, 9.615], [0.233, 6.815, 6.307], [1.908, 10.267, 8.279], [6.268, 4.406, 8.765], [8.918, 1.454, 8.079], [4.84, 5.424, 6.158], [8.197, 1.746, 16.815], [10.433, 8.205, 8.556], [3.669, 2.738, 14.826], [6.184, 3.759, 10.273], [7.622, 9.087, 7.835], [9.139, 7.062, 10.624], [4.16, 0.255, 6.708], [5.475, 5.844, 8.732], [5.033, 6.868, 11.91], [4.175, 7.852, 7.314], [10.364, 5.351, 6.945], [8.543, 8.26, 6.783], [1.026, 4.237, 7.088], [3.888, 1.877, 13.491], [6.63, 1.571, 16.45], [4.233, 2.712, 5.564], [10.232, 10.033, 15.122], [5.255, 3.833, 6.179], [6.649, 1.379, 11.571], [6.759, 0.728, 24.446], [6.834, 2.39, 20.321], [6.762, 4.227, 24.456], [1.508, 0.726, 24.446], [0.315, 0.755, 20.79], [2.804, 9.468, 24.077], [0.942, 7.711, 20.767], [4.62, 7.759, 18.514], [9.529, 2.475, 22.687], [8.522, 2.517, 18.3], [2.857, 2.123, 18.114], [5.239, 5.814, 13.162], [9.201, 7.727, 24.498], [6.807, 5.974, 22.494], [7.191, 6.159, 16.748], [4.426, 0.03, 16.67], [6.804, 9.477, 22.489], [1.663, 5.867, 20.323], [5.778, 0.758, 20.905], [5.57, 7.718, 20.742], [3.257, 9.137, 19.122], [6.808, 2.484, 22.492], [6.5, 4.898, 15.365], [7.183, 6.068, 20.346], [1.556, 5.972, 22.494], [2.806, 2.471, 24.08], [6.76, 7.728, 24.447], [9.713, 0.638, 18.961], [8.206, 4.173, 20.418], [8.056, 9.474, 24.072], [4.276, 9.47, 22.687], [0.142, 0.725, 22.972], [8.056, 2.473, 24.076], [3.999, 4.454, 17.26], [8.056, 5.974, 24.079], [2.805, 5.969, 24.082], [0.141, 7.724, 22.973], [3.949, 7.721, 24.504], [1.781, 9.59, 20.379], [3.954, 4.22, 24.506], [0.346, 4.195, 20.764], [5.39, 7.722, 22.976], [8.127, 7.806, 20.311], [4.278, 5.972, 22.693], [1.877, 2.313, 20.47], [1.508, 7.721, 24.449], [0.145, 4.225, 22.977], [5.719, 4.276, 20.873], [6.887, 9.411, 20.436], [9.201, 0.722, 24.497], [9.528, 9.476, 22.681], [6.034, 9.405, 18.64], [3.949, 0.716, 24.5], [1.558, 2.481, 22.493], [2.914, 4.019, 20.351], [3.372, 6.296, 19.331], [8.166, 0.582, 20.178], [9.645, 4.248, 19.004], [5.395, 4.224, 22.98], [0.733, 5.545, 18.58], [4.512, 4.451, 19.196], [5.613, 2.775, 18.778], [4.281, 2.474, 22.693], [1.554, 9.472, 22.49], [9.204, 4.222, 24.5], [5.39, 0.722, 22.974], [6.046, 7.797, 16.765], [6.323, 9.926, 16.675], [1.512, 4.224, 24.454], [8.432, 0.171, 17.391], [9.529, 5.974, 22.69], [6.199, 9.974, 12.88], [4.445, 2.71, 12.174], [1.82, 5.021, 12.261], [2.327, 5.651, 16.804], [6.491, 6.823, 11.123], [0.571, 3.596, 13.85], [0.53, 2.321, 18.668], [1.318, 1.172, 16.426], [5.902, 5.995, 18.698], [1.537, 2.358, 17.349], [8.372, 5.624, 18.335], [3.185, 7.686, 16.991], [7.332, 9.566, 14.917], [2.484, 9.717, 17.149], [1.115, 4.98, 13.646], [9.103, 8.219, 13.593], [0.739, 9.876, 18.616], [0.049, 1.52, 14.25], [2.906, 0.755, 20.702], [4.638, 2.392, 16.62], [8.66, 0.762, 11.106], [4.882, 0.676, 13.844]]}, "structure_after_r2SCAN": {"cell_angstrom": [10.5, 10.5, 30.0], "elements": "O O Si O O Si O Si Si O O O Si O O O O O O O O O O Si O O O O O Si Si O Si Si O O O O Si O O O O Si Si O Si Si Si O O Si Si O Si O O O Si O O O Si O Si O O Si O O O Si O O Hf O O O Hf O Hf O O O O O O Hf O O Hf O O O O O Hf O Hf O Hf O Hf O Hf Hf O Hf Hf Hf O Hf O O Hf O O Hf O Hf O Hf O O O O O O O O Hf Hf O Hf O O O O Hf O Hf O O O Lu O O Lu O O O O O P O O O Lu P O O Lu O Lu Lu O", "tags": "1011100100000111101111000110011001011110001000101000001011010010000110101212212112111221121111211222112222122221212121221122122111121112222112121111111111111111111111", "positions_angstrom": [[7.763, 9.24, 11.462], [4.267, 9.809, 9.102], [1.828, 0.8, 11.512], [1.321, 3.745, 16.53], [0.276, 1.125, 11.705], [1.011, 0.326, 7.055], [6.202, 9.382, 7.182], [9.112, 6.724, 13.898], [4.406, 6.244, 7.523], [1.91, 1.123, 5.953], [3.037, 5.492, 7.914], [6.726, 3.792, 5.494], [10.164, 8.204, 6.942], [1.197, 6.617, 10.233], [7.799, 6.056, 13.261], [4.863, 8.38, 12.377], [2.116, 9.739, 10.957], [7.624, 4.59, 7.912], [10.371, 5.918, 13.27], [8.911, 6.67, 15.511], [2.427, 1.238, 12.98], [2.731, 1.384, 10.255], [8.337, 10.475, 8.172], [10.288, 6.881, 9.484], [7.386, 8.302, 9.221], [2.136, 4.214, 9.733], [8.809, 0.507, 13.239], [5.408, 3.419, 7.776], [9.9, 5.67, 8.478], [6.033, 2.873, 11.617], [6.548, 5.079, 13.606], [10.489, 1.35, 7.76], [3.357, 1.663, 6.48], [2.306, 5.532, 10.701], [8.288, 2.269, 6.84], [9.305, 2.345, 15.638], [3.744, 6.272, 10.943], [1.925, 5.662, 14.584], [7.687, 7.808, 10.693], [9.252, 4.658, 5.99], [2.946, 2.609, 7.761], [0.332, 9.541, 6.329], [6.781, 3.669, 12.85], [2.288, 4.052, 8.089], [7.985, 3.82, 6.522], [8.599, 2.178, 9.476], [8.997, 9.669, 14.167], [4.647, 9.438, 7.561], [2.819, 10.369, 9.594], [0.233, 6.815, 6.307], [1.908, 10.267, 8.279], [6.268, 4.406, 8.765], [8.918, 1.454, 8.079], [4.84, 5.424, 6.158], [8.233, 1.79, 16.63], [10.433, 8.205, 8.556], [3.674, 2.84, 14.691], [6.219, 3.771, 10.26], [7.622, 9.087, 7.835], [9.132, 7.052, 10.619], [4.16, 0.255, 6.708], [5.475, 5.844, 8.732], [4.998, 6.874, 11.848], [4.175, 7.852, 7.314], [10.364, 5.351, 6.945], [8.543, 8.26, 6.783], [1.026, 4.237, 7.088], [3.906, 1.925, 13.403], [6.697, 1.622, 16.171], [4.233, 2.712, 5.564], [10.284, 10.031, 15.046], [5.255, 3.833, 6.179], [6.67, 1.377, 11.534], [6.95, 0.754, 24.145], [6.991, 2.428, 20.005], [6.953, 4.253, 24.155], [1.699, 0.752, 24.146], [0.469, 0.772, 20.484], [2.994, 9.494, 23.777], [1.072, 7.741, 20.499], [4.735, 7.805, 18.223], [9.72, 2.502, 22.386], [8.506, 2.538, 18.139], [2.887, 2.181, 17.918], [5.198, 5.803, 13.089], [9.392, 7.754, 24.198], [6.998, 6.0, 22.193], [7.291, 6.217, 16.543], [4.484, 0.062, 16.485], [6.995, 9.504, 22.188], [1.8, 5.895, 20.045], [5.946, 0.802, 20.602], [5.733, 7.741, 20.475], [3.352, 9.161, 18.814], [6.999, 2.51, 22.191], [6.558, 4.921, 15.252], [7.351, 6.107, 20.051], [1.747, 5.998, 22.193], [2.997, 2.498, 23.779], [6.951, 7.755, 24.147], [9.83, 0.618, 18.679], [8.389, 4.224, 20.181], [8.246, 9.5, 23.772], [4.467, 9.496, 22.386], [0.333, 0.752, 22.672], [8.247, 2.5, 23.776], [4.084, 4.476, 17.04], [8.247, 6.0, 23.778], [2.996, 5.995, 23.781], [0.332, 7.75, 22.672], [4.14, 7.748, 24.204], [1.905, 9.618, 20.081], [4.145, 4.246, 24.205], [0.506, 4.212, 20.471], [5.581, 7.748, 22.676], [8.28, 7.848, 19.985], [4.469, 5.998, 22.393], [2.026, 2.339, 20.139], [1.698, 7.747, 24.148], [0.336, 4.251, 22.676], [5.9, 4.312, 20.58], [7.029, 9.439, 20.145], [9.391, 0.748, 24.197], [9.718, 9.502, 22.38], [6.129, 9.441, 18.38], [4.139, 0.742, 24.199], [1.749, 2.508, 22.192], [3.06, 4.063, 20.103], [3.496, 6.346, 19.071], [8.34, 0.557, 19.938], [9.772, 4.27, 18.739], [5.586, 4.25, 22.68], [0.841, 5.605, 18.321], [4.648, 4.512, 18.947], [5.7, 2.802, 18.519], [4.472, 2.5, 22.392], [1.745, 9.499, 22.19], [9.395, 4.249, 24.199], [5.581, 0.748, 22.674], [6.132, 7.848, 16.51], [6.389, 9.972, 16.436], [1.702, 4.25, 24.154], [8.442, 0.201, 17.172], [9.719, 6.001, 22.389], [6.162, 9.973, 12.777], [4.476, 2.729, 12.09], [1.889, 4.973, 12.185], [2.414, 5.694, 16.607], [6.458, 6.836, 11.081], [0.624, 3.597, 13.78], [0.558, 2.336, 18.371], [1.447, 1.228, 16.152], [6.028, 6.046, 18.425], [1.6, 2.406, 17.093], [8.493, 5.65, 18.101], [3.308, 7.702, 16.71], [7.403, 9.53, 14.706], [2.548, 9.695, 16.829], [1.1, 4.989, 13.506], [9.287, 8.247, 13.427], [0.836, 9.862, 18.318], [0.133, 1.526, 14.118], [3.038, 0.778, 20.403], [4.701, 2.4, 16.436], [8.692, 0.746, 11.048], [4.896, 0.725, 13.794]]}, "run_times": ["melt and quench of 2 cells with the learned potential PET-MAD, 64 runs (166 atoms): 4,031 to 7,036 s each on 4 vCPUs (AMD EPYC).", "r²SCAN relaxation, 126 runs (166 atoms): 109 to 1,159 s each on 16 vCPUs (AMD EPYC, Intel Xeon).", "HSE06 single point, 4 runs (166 atoms): 487 to 1,197 s each on 16 vCPUs (AMD EPYC, Intel Xeon)."]}